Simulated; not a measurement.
{"formula": "Mn2FeIr", "space_group": "I-4m2", "property": "orbital make-up of the electronic states", "method": {"name": "r²SCAN, with Löwdin's projections of the states", "program": "our DFT code", "known_error": "In our tests on 61 crystals, our DFT code and VASP agreed within 0.05 eV on a centre and 1 point on a share nine times in ten, but another choice of orbitals often changes a share by 10 to 60% of itself, and typically moves a centre by 0.1 eV, or by 0.3 for an early metal's d and 0.7 for a metal's p."}, "notes": ["Our DFT code projects the states on free atoms' orbitals, made orthogonal by Löwdin's method, and our own script averages over energy, so counts and shares are approximate.", "A shell's centre is the mean energy of the middle 80% of its filled states, over all its element's atoms, and its marks are the means around their 10% and 90% points. Its count includes its share of the bonds, so a formally empty shell has one too.", "Energies are from the Fermi level, and states are counted down to −12 eV. A shell may have gaps between its marks, so its centre is a mean and needn't be a level. Weight in a distant band can pull a mark far out, and the centre too.", "Densities of states are of both spins, and are converged to about 5%, except beside narrow peaks and in dips. Those at the Fermi level are averaged over about 0.1 eV, so beside a steep edge they take in its tail.", "The rest of the states lies in shells that aren't named, such as most elements' outer s, or in no orbital, as between the atoms. Most metals' empty p shells aren't projected on, so their neighbours' counts and shares take in part of that weight.", "These states are calculated without spin–orbit coupling, which would split Ir 5d.", "The remaining notes are on the crystal's structure and ground state.", "r²SCAN puts the magnetic metals Cr, Fe and Co too low in energy beside many of their compounds, so one that has been made can seem unstable, most of all where that element is among its competing phases.", "r²SCAN can give a metal moments that are too large, or that the real one lacks, and can choose the wrong order.", "r²SCAN's large moments on Mn made several metals' volumes over 5% too large in our tests."], "structure": {"cell": {"a": 3.821, "c": 7.379}, "sites": [["Mn", "2a", 0, 0, 0], ["Mn", "2c", 0, 0.5, 0.25], ["Fe", "2b", 0, 0, 0.5], ["Ir", "2d", 0, 0.5, 0.75]], "relaxed_in": "r²SCAN", "starting_structure": "a calculated one from the Alexandria database"}, "values": {"filled_shells": {"Mn 3d": {"electrons_per_atom": 5.6, "centre_eV": -3.09, "lower_mark_eV": -5.0, "upper_mark_eV": -1.1}, "Fe 3d": {"electrons_per_atom": 6.6, "centre_eV": -3.15, "lower_mark_eV": -5.1, "upper_mark_eV": -0.8}, "Ir 5d": {"electrons_per_atom": 8.2, "centre_eV": -3.19, "lower_mark_eV": -5.2, "upper_mark_eV": -1.2}}, "states_at_the_fermi_level_per_eV_per_atom": 0.41, "mean_states_per_eV_per_atom_in_ranges_from_the_fermi_level": {"−1.5 to 0 eV": 0.84, "−0.3 to 0 eV": 0.41, "0 to 0.3 eV": 0.46, "0 to 1.5 eV": 0.85}, "shares_at_the_fermi_level_percent": {"Fe 3d": 33, "Mn 3d": 31, "Ir 5d": 13, "the rest": 22}, "states_at_the_fermi_level_per_eV_per_atom_of_its_element": {"Mn 3d": 0.25, "Fe 3d": 0.53, "Ir 5d": 0.22}}, "ground_state": {"method": "r²SCAN", "program": "our DFT code", "energy_above_hull_meV_per_atom": 61, "magnetic_order": "ferrimagnetic"}, "notes_on_the_results": {"notes": ["Within 1.5 eV of the Fermi level the density of states, per eV and atom and averaged over about 0.1 eV, is highest (1.17) at +1.00 eV. Within 1.5 eV of the Fermi level it is lowest (0.39) at −0.10 eV."]}, "run_times": {"this_property": ["Our DFT code, r²SCAN single point with density of states (4 atoms, 11×11×11 k-mesh, 19×19×19 k-mesh for the density of states, spin-polarised): 31 s on 16 vCPUs (Intel Xeon)."]}}